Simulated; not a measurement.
{"formula": "Co4NiAl5", "space_group": "P4/mmm", "property": "barrier to an atom's migration", "of": {"atom": "Al", "mechanism": "interstitial", "path": "the easiest"}, "method": {"name": "a search for hops in the learned potential PET-OMat, which gave no path to be calculated in r²SCAN", "program": "UPET 0.3.1 and ASE 3.30", "known_error": "For self-interstitials in our tests, plain r²SCAN was within 0.06 eV of the measured barrier in four pure metals, and 0.8 eV above it in platinum."}, "notes": ["The search ran in the learned potential PET-OMat, in a supercell of 80 atoms that repeats every 8.0 Å, with the crystal's lattice held. The interstitial and its saddles were then relaxed again in a cell of 320 atoms (16.1 Å), whose energies are given.", "Within one search, any second potential only recalculates the energies, with no atom moved, and its figures aren't given here.", "The remaining notes are on the crystal's structure and ground state.", "r²SCAN puts the magnetic metals Cr, Fe and Co too low in energy beside many of their compounds, so one that has been made can seem unstable, most of all where that element is among its competing phases.", "r²SCAN can give a metal moments that are too large, or that the real one lacks, and can choose the wrong order."], "caution": "Some of these results are doubtful; see the notes after them.", "values": {"barrier_eV": null}, "structure": {"cell": {"a": 2.841, "c": 14.212}, "sites": [["Co", "2g", 0, 0, 0.1998], ["Co", "2g", 0, 0, 0.4002], ["Ni", "1a", 0, 0, 0], ["Al", "1d", 0.5, 0.5, 0.5], ["Al", "2h", 0.5, 0.5, 0.1021], ["Al", "2h", 0.5, 0.5, 0.3009]], "relaxed_in": "r²SCAN", "starting_structure": "a calculated one from the Alexandria database"}, "ground_state": {"method": "r²SCAN", "program": "dft", "energy_above_hull_meV_per_atom": 4, "magnetic_order": "antiferromagnetic"}, "notes_on_the_results": {"notes": ["No barrier is given, since in the learned potential PET-OMat the extra Al takes a site of Ni and pushes that atom out, which would then move on in its place.", "The interstitial can rest in several forms. The lowest turned up only along one of the paths, and is at (0.00, 0.00, 0.00), with 2 Ni at 2.24 to 2.62 Å and 8 Al at 2.54 to 2.79 Å (1 atom of Ni has moved 2.1 Å). Form A, which is 0.49 eV higher, is at (0.00, 0.24, 0.04), with 2 Ni at 2.02 to 2.31 Å, 5 Al at 2.27 to 2.66 Å and 1 Co at 2.35 Å (1 atom of Ni has moved 1.1 Å). Form B, which is 0.51 eV higher, is at (0.22, 0.22, 0.00), with 3 Ni at 2.02 to 2.34 Å and 4 Al at 2.27 to 2.61 Å (1 atom of Ni has moved 1.1 Å). Form C, which is 0.64 eV higher, is a pair of Al atoms 2.18 Å apart that share one Al2 site. Form D, which is 0.58 eV higher, is a pair of Al atoms 2.18 Å apart that share one Al2 site.", "Energies are counted from the interstitial's lowest form. The interstitial's lowest hops are one from form A to form B, of 0.93 Å, with its saddle at 0.52 eV; one from form A to form A, of 1.37 Å in the ab plane, at 0.54 eV; one from form A to form C, in which 2 atoms move together, by 1.35 and 0.85 Å, at 0.65 eV; one from form A to form A, of 0.97 Å in the ab plane, at 0.66 eV; one from form A to form B, of 1.71 Å, at 0.68 eV. Of 19 candidate hops, 9 were followed to a saddle, and 2 of those proved to be several hops in a row.", "As the potential relaxes them, without DFT, the hops that it followed to a saddle cross the crystal in the ab plane at 0.65 eV, which fails a check and may be far off. That figure doesn't count as a value. Every barrier, place, length and energy here, but the perfect crystal's, comes from structures that the learned potential relaxed and DFT didn't.", "The remaining notes are on the crystal's structure and ground state.", "In its magnetic order, a distortion strains the crystal by up to 1.1%, which is averaged out in the structure that is given."]}, "run_times": {"this_property": ["The learned potential PET-OMat, relaxations and nudged elastic bands for an interstitial's hops, then single points of the smaller cell in MACE-MPA-0 (81 atoms, at least 9 paths, minima and saddles relaxed again with 321 atoms): 10 min on 16 vCPUs (Intel Xeon)."]}}